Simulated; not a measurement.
{"formula": "LaY2Al2", "space_group": "P4/mbm", "property": "magnetic ground state among collinear orders", "method": {"name": "r²SCAN", "program": "dft", "known_error": "On metals with no moment on V to Ni or in an f shell in our tests, it told rightly whether a magnet has a net moment or is an antiferromagnet in 4 of 7, gave moments to 7 of 18 that have no magnetic order, and made weak magnets' moments several times too large. Its competing phases and elements may have used any of our builds. Put on one zero, their energies agreed within 0.13 meV per atom in nine of ten, but about one magnetic run in fifty ended in another state."}, "notes": ["The moments are spins alone, and a site's is that within a sphere whose radius is about 0.4 of its atom's shortest bond."], "caution": "Some of these results are doubtful; see the notes after them.", "values": {"magnetic_order": "antiferromagnetic", "kind_of_order_is_decided_in_this_method": true, "net_moment_μB_per_formula_unit": 0.0, "site_moments_μB": {"La": [0.21, -0.21]}, "list_of_orders": [{"order": "the ground state's order (spins opposed in all of the La–La pairs at 6.07 Å)", "energy_meV_per_magnetic_atom": -4.4}, {"order": "no moments", "energy_meV_per_magnetic_atom": 0}]}, "structure": {"cell": {"a": 8.583, "c": 3.699}, "sites": [["La", "2a", 0, 0, 0], ["Y", "4h", 0.1798, 0.6798, 0.5], ["Al", "4g", 0.3873, 0.8873, 0]], "relaxed_in": "r²SCAN", "starting_structure": "a calculated one from the Alexandria database"}, "ground_state": {"method": "r²SCAN", "program": "dft", "energy_above_hull_meV_per_atom": 71}, "notes_on_the_results": {"notes": ["By their coarse meshes of k-points, the list's energies can be several meV off.", "Spins are parallel out to 3.70 Å, and opposed in all of the La–La pairs at 6.07 Å and in all at 7.11 Å. The spins form alternating (100) layers, 4.3 Å apart. DFT often gives a metal weak moments that the real one lacks, so this one's may not be real.", "This is the lowest state found from nine collinear starts. The list's distances and energies, per La, are from rougher runs with fewer k-points, on the structure relaxed from parallel spins. With the full k-points, and relaxed only where that promised a gain, this state lies 6.0 meV per La below the state without moments. Relaxing this order promised next to no gain, so its structure is the one to which the parallel start relaxed."]}}